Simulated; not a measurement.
{"formula": "Ag5PS4Cl2", "space_group": "Amm2", "property": "band gap under pressure", "method": {"name": "r²SCAN, from cells of slightly less and more volume with the shape and atoms relaxed, at 0 K", "program": "dft", "known_error": "In our tests of r²SCAN on nine mostly stiff crystals without moments, the gap's dE/d ln V was on average 1.0 eV from the measured one and its dE/dP 7 meV per GPa, though a soft crystal's error per GPa can be many times that."}, "notes": ["The remaining notes are on the crystal's structure and ground state.", "r²SCAN puts Cu's and Ag's filled d levels too high, so such a compound's gap is typically 0.6 to 1.1 eV too narrow, and can close."], "caution": "Some of these results are doubtful; see the notes after them.", "structure": {"cell": {"a": 7.419, "b": 11.22, "c": 6.211}, "sites": [["Ag", "2a", 0, 0, 0], ["Ag", "8f", 0.2803, 0.1945, 0.4562], ["P", "2b", 0.5, 0, 0.0547], ["S", "4c", 0.272, 0, 0.2467], ["S", "4e", 0.5, 0.1463, 0.8524], ["Cl", "4d", 0, 0.1698, 0.7053]], "relaxed_in": "r²SCAN", "starting_structure": "a measured one from the Crystallography Open Database"}, "values": {"gap_slope_with_pressure_meV_per_GPa": 42.5, "gap_slope_with_log_volume_eV": -2.05, "least_direct_gap_slope_with_log_volume_eV": null, "hydrostatic_bulk_modulus_GPa": 48.3}, "ground_state": {"method": "r²SCAN", "program": "dft", "energy_above_hull_meV_per_atom": 0, "band_gap_eV": 1.83, "magnetic_order": "none"}, "notes_on_the_results": {"notes": ["With 2% less and more volume (steps of 0.02 in ln V), and the shape and atoms relaxed, the pressure changes by +1.03 and −0.91 GPa, which is a bulk modulus of 48.3 GPa. Each 1% of volume changes a by 0.22%, b by 0.13% and c by 0.65%.", "The r²SCAN gap changes by +45 meV when squeezed and by −37 meV when stretched, so dE/d ln V is −2.05 eV and dE/dP is 42.5 meV per GPa.", "The least direct gap changes by +3 meV when squeezed and by −13 meV when stretched. Those make no single slope. The squeezed side alone gives a dE/d ln V of −0.14 eV and the stretched side −0.67, and neither counts as a result."]}, "run_times": {"this_property": ["r²SCAN relaxation in a fixed cell, 6 runs (12 atoms, 144 k-points): from 12 s (1 step) to 34 s (5 steps) on 16 vCPUs (AMD EPYC), summing to 2.2 min.", "r²SCAN single point with band energies, 3 runs (12 atoms, 45 k-points, bands at 39 k-points): 17 to 24 s each on 4 vCPUs (AMD EPYC), summing to 61 s.", "Together these used 39 vCPU-minutes."]}}